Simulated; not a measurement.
{"property": "adsorption energy beyond DFT", "adsorbate": "AlCl3", "adsorbate_name": "aluminium trichloride", "adsorbate_formula": "AlCl3", "surface": "bare W(110)", "series": ["Adsorption of the methylaluminium chlorides on bare W(110), changing the number of Cl", "Adsorption of compounds of Al on bare W(110), changing the ligands", "Adsorption of the compounds MCl3 on bare W(110), changing the central atom M", "Adsorption of AlCl3 on the close-packed faces of bare metals, changing the metal", "Adsorption of AlCl3 on the metals, nitrides and oxides that meet in selective deposition, changing the surface"], "definition": "The energy of the slab with one adsorbate, less those of the relaxed clean slab and the free adsorbate, so that a negative one means binding. It has no zero-point, thermal or spin–orbit term.", "slab": "The slab was cut from the bulk crystal, with 4 atomic layers. The lowest 2 are held at the bulk's places. Its cell has 64 W, and one adsorbate on one side, which is 0.88 per nm².", "structures": "A value beyond DFT is from single points on r²SCAN+rVV10's lattice and structures, and not at its own minimum. The structure with the adsorbate is the lowest found in which it stays whole, from poses that learned potentials proposed. Its Al is bonded to 3 W of the surface; 2 of its Cl are each bonded to 1 W of the surface.", "methods": {"RPA": "Exact exchange and the RPA's correlation on PBEsol's orbitals, with PAW, cutoffs of 570 eV for the orbitals and 200 eV for the response, and the DFT code's own corrections for that cutoff and for the mesh. It takes the whole slab, without spin, in a cell 24 Å high, with a shifted 2×2 mesh, and the free adsorbate in a box. The slab has Fermi–Dirac smearing of 0.1 eV.", "the functionals": "Plane-wave PAW DFT, with a dipole correction and Gaussian smearing of 0.2 eV, extrapolated to none. r²SCAN+rVV10 relaxed the slabs at a cutoff of 570 eV with a Γ-centred 3×3 mesh. rev-vdW-DF2 and vdW-DF2 each relaxed the lowest structure and its references again, with no search of its own (so a looser form may be lower in it) and with the slab scaled to its own lattice, at 510 eV (570 for vdW-DF2). The free adsorbate is in a box, at Γ with 0.01 eV of smearing. The DFT code's cutoffs are the middle of a smooth edge, and its single points have its search for lower electronic states. The slab's runs have no spin."}, "known_errors": {"beyond DFT": "This sort of face and adsorbate is unchecked against measurements. Against 16 measured energies of NH₃ and small organic molecules on Cu, Ag, Au and Pt, RPA erred by 0.12 eV (18%) on average, and missed our marks for changes between like cases; r²SCAN+rVV10 erred by 0.22 eV (31%) in the same cases. In tests of convergence alone, a finer mesh or a higher response cutoff moved the RPA by 0.01 eV (1%) on average.", "the functionals": "Against 16 measured energies of NH₃ and small organic molecules on Cu, Ag, Au and Pt, r²SCAN+rVV10 failed our check. It missed them by 0.22 eV on average (31% of their mean), always binding too strongly, and changes between like cases by 0.22 eV (42%). The other methods' errors in the energies were 11% in rev-vdW-DF2, 34% in vdW-DF2 and 55% in RPBE (4 cases). None of those adsorbates had Al or Cl. Against the RPA on its own structures, on Cu, Ru, Mo and TiN, r²SCAN+rVV10 bound molecules more strongly by 0.42 eV on average (44%, in 38 cases), and atoms and radicals by 0.45 eV (12%, in 17). rev-vdW-DF2 did so by 21% and 13%. In 70 random cases, two searches that were at least as thorough as this one differed by over 0.05 eV in five (by up to 1.2 eV, or about 50%), and in a sixth only one of them found a minimum with the molecule whole. So a lower structure is missed in a few per cent or more. In 25 cases, 1.3 to 2 times the area moved the energy by 0.02 eV on average (1%), and 0.19 at most. On ten metallic faces two more held layers moved CO's and O's energies by 0.06 eV on average (2%), and by 0.13 at most."}, "notes": ["The energies count from a single molecule, but its vapour can be largely dimers or larger clusters, from which it would bind less strongly.", "In r²SCAN+rVV10 the search also met a lower product of a reaction, so the whole adsorbate is at best metastable."], "doubts": ["Some of these results are doubtful; see the notes after them."], "adsorption_energy_eV": {"RPA": -2.19, "r²SCAN+rVV10": -2.71, "rev-vdW-DF2": -2.45, "vdW-DF2": -1.66}, "agreement": "All the methods agree on the sign.", "structure": {"about": "In Å, from the slab's nearest atom, with z along the outward normal.", "cell_ang": [[10.951, 0.0, 0.0], [-3.65, 10.325, 0.0], [0.0, 0.0, 28.0]], "adsorbate": ["Al -0.19 -1.85 2.27", "Cl -2.37 -2.41 2.51", "Cl 0.88 -2.60 3.92", "Cl -0.39 0.39 2.50"], "nearest_atoms_of_the_slab": ["W 0.00 0.00 0.00", "W -1.87 -2.64 0.00", "W 0.88 -2.60 -0.09", "W -0.94 2.58 -0.11", "W -4.62 -2.62 -0.11", "W -2.79 -0.01 -0.12", "W -3.69 -5.20 -0.11", "W 1.81 2.57 -0.11", "W -0.94 -5.20 -0.11", "W 2.72 -0.03 -0.11"]}, "notes_on_the_results": {"doubts": ["The RPA's value includes a correction of +0.20 eV for its mesh, which may be too coarse."]}, "run_times": ["the RPA on PBEsol's orbitals, in the DFT code, 2 runs (64 to 68 atoms): 236 to 237 s each on one H200.", "the RPA on PBEsol's orbitals, for the free adsorbate, in the DFT code (4 atoms): 21 s on one H100."]}